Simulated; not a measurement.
{"subject": "A step of wet etching: the Si–N bond of Si(OH)₃–NH₂, attacked in water by H₃PO₄, with 2 further water molecules", "context": "The cluster is a free molecule that stands for one site of silicon nitride, with no lattice to hold it. The etchant is met in hot phosphoric acid. Clusters and etchants are crossed systematically, so this needn't be a workable etch, and one step's rate isn't a film's etch rate.", "cluster_smiles": "O[Si:1](O)(O)[NH2:2]", "etchant_smiles": "[OH:3]P(O)(O)=O", "numbered_atoms": "1 is the centre, 2 leaves it, and 3 or an atom like it attacks. Protons on N, O, S and halogens are free to move, so the names are of the starting forms.", "total_charge": 0, "method": {"search": "A learned potential (OrbMol-v2), with a correction for the solvent that we fitted to DFT, searched at random for the complexes, intermediates and saddles, with protons passing directly or by way of the other molecules. It kept only paths on which the named etchant breaks the named bond, though a water may bind the centre too, and which leave the cluster's other bonds whole. So an attack by another of the molecules, on another bond or on a capping group may be faster. Most of that search ran on a quicker network that we taught to copy the potential, which then refined the lowest. All structures are closed shells, so no path by way of radicals, or of the solid's own electrons and holes, was searched.", "structures_and_vibrations": "B3LYP-D4 in PySCF, in a C-PCM continuum of water with SMD's radii (but at least 2 Å for metals), then converged the lowest candidates, followed each saddle downhill to both its ends by relaxations in short steps, and gave the vibrations, by differences of its forces. Its basis is def2-SVP on H to F, and def2-TZVP on heavier atoms without the main groups' f functions, with diffuse functions on N, chalcogens and halogens. Every structure, vibration and energy here is from DFT or beyond. ", "energies": "Final energies are single points by PySCF, in the def2-TZVPD basis with density fitting, in SMD's continuum of water at 25 °C, with SMD18's radii for Br and I and at least 2 Å for each metal. Elements past Kr have def2's scalar-relativistic core potentials, and there is no other relativity, no spin–orbit coupling and no counterpoise correction. The second continuum is C-PCM, with 1.2 times the van der Waals radii (1.32 Å for H, and at least 2.4 Å for metals) and no surface tensions. The values in a vacuum are on the same structures. There most ions with two or more negative charges don't bind their last electrons, which only the basis holds in. CCSD(T) is a composite estimate of its basis limit in a vacuum, with ωB97M-V's solvation energy added: Hartree–Fock in quadruple zeta, MP2's correlation extrapolated from triple and quadruple zeta (both by PySCF), and Psi4's DLPNO-CCSD(T) less its local MP2 in triple zeta, with its normal cut-offs, but for a tight one on pairs and looser ones on triples. The bases are jun-cc-pV(n+d)Z for H, B to F and Al to Cl, cc-pwCVnZ for the d block, and aug-cc-pwCVnZ less its highest diffuse shell for the heavier p block, with core potentials from Cu on. The d block's outer cores and the heavier p block's d shells are correlated, and other cores are frozen. On 14 small reactions of ours, the local approximation was 0.014 eV (0.6% of their mean size) from canonical CCSD(T) on average, and at most 0.04 eV (3%), and bound every complex a little too weakly.", "charges_and_bond_orders": "Charges, Wiberg's bond orders (both in intrinsic atomic orbitals) and frontier levels are ωB97M-V's in SMD. Atoms are numbered by their lines in that point's own structure, and angles are in degrees.", "free_energies": "A free energy adds to each method's energy the zero-point and thermal terms of a rigid rotor and harmonic oscillator, with Grimme's free-rotor entropy for soft modes, at 1 mol/L. Each state is the lowest arrangement that was found for it, with no symmetry number or entropy of conformers, so values are for one bond. Changes of conformer and of hydrogen bonds, the moves of protons away from an intermediate's centre or within the reactants' and products' complexes, and a metal's uptake of water are all taken to be fast.", "barriers_and_rates": "The barrier is the largest rise in free energy along the path, from the separate reactants, their complex, or any intermediate that is reached before that rise's top. B3LYP-D4, with estimated thermal terms, judges which minima off the path are so reached. But where such a minimum seemed deep enough to raise the barrier, and its way in lay within about 30 kJ/mol of that top, ωB97M-V at 25 °C settles it for all methods. Every method's barrier is along the path that is lowest by ωB97M-V, which needn't be its own lowest. Rates are Eyring's, with no tunnelling or recrossing. The continuum is that of pure water at 25 °C at every temperature, which is a rough stand-in for a hot or concentrated bath, and its own entropy is counted in the energy. Bringing molecules together costs a gas's entropy here, so a barrier from the separate reactants probably grows too fast with temperature, by roughly 15 kJ/mol in 100 K, and these rates give no reliable activation energy."}, "known_errors": "These calculations missed their check against measurements, in every method. On 31 measured rates of molecules in water, ωB97M-V's barriers are 13 kJ/mol (17%) off on average, which is over a hundredfold in rate. It orders 49 of 53 clearly different pairs of molecules' rates rightly, but its differences are about as far off as the measured ones are large. Against 19 etch rates of Si, Ge and their compounds, each taken as one site's barrier, it's 27 kJ/mol (30%) off, and orders only 16 of 21 clear pairs rightly, so it doesn't predict selectivities. Its 22 activation energies are 30 kJ/mol (51%) too low on average. No molecule tested an oxidation, fluoride's attack on Si, or any bond of Si or Ge but Si–O, and nothing tested HfO₂, ZrO₂, a low-k film or any III–V compound but AlN. For Si–N bonds, ωB97M-V's barriers are 38 kJ/mol (40%) too low on average against six etch rates of silicon nitride, and they wrongly make it faster than silica in dilute HF. In our own tests, three new searches in place of the one, with an earlier and less thorough way of following them up, moved 102 barriers by 4 kJ/mol (6%) on average, 13 of them by over 10, and by at most 26. Converging and vibrating the structures again in a triple-zeta basis on every atom moved 21 smaller cases' barriers by 1.2 kJ/mol (1.4%) on average, and by at most 4. The forces leave out the grid's response. Adding it, on a finer grid, moved 34 structures' free energies by 0.3 kJ/mol on average (0.4% of a typical barrier), and by at most 3.", "separate_reactants": {"about": "The zero of every level is the cluster alone at 1 mol/L, and the etchant together with its waters at 1 mol/L, each in the continuum. The etchant's waters are arranged as in a further search, for forms with fewer hydrogen bonds, whose softer vibrations lower the free energy. ", "cluster": {"centre": "Si2", "centre's_charge": 1.91, "centre's_neighbours": [{"atoms": "Si2–N1", "group": "NH₂, which leaves", "length_ang": 1.694, "bond_order": 0.83, "charge": -1.07, "hydrogen_bonds_accepted": 0}, {"atoms": "Si2–O3", "group": "OH", "length_ang": 1.649, "bond_order": 0.73, "charge": -0.92, "hydrogen_bonds_accepted": 0, "angle_from_the_leaving_atom": 118}, {"atoms": "Si2–O4", "group": "OH", "length_ang": 1.646, "bond_order": 0.74, "charge": -0.92, "hydrogen_bonds_accepted": 0, "angle_from_the_leaving_atom": 104}, {"atoms": "Si2–O5", "group": "OH", "length_ang": 1.644, "bond_order": 0.73, "charge": -0.92, "hydrogen_bonds_accepted": 0, "angle_from_the_leaving_atom": 111}], "highest_filled_eV": -10.012, "lowest_empty_eV": 0.642}, "etchant_with_its_waters": {"molecules": "H₃PO₄ + 2 H₂O", "highest_filled_eV": -11.094}}, "mechanism": "associative: the centre takes a new group, and the bond breaks afterwards", "lowest_path_found": [{"point": "the reactants' complex", "molecules": "SiH₆NO₃⁺ + H₂PO₄⁻ + 2 H₂O", "free_energy_at_25_C_kJ_per_mol": {"ωB97M-V": -7.4, "PBE0-D3(BJ)": -20.6, "r²SCAN-D4": -22.0, "LC-ωPBE-D3(BJ)": -10.1, "ωB97M-V in C-PCM": -9.1}, "energy_without_thermal_terms_by_ωB97M-V_kJ_per_mol": -85.7, "centre": "Si2", "centre's_charge": 1.95, "centre's_neighbours": [{"atoms": "Si2–N5", "group": "NH₃, which leaves", "length_ang": 1.83, "bond_order": 0.53, "charge": -0.82, "hydrogen_bonds_accepted": 0}, {"atoms": "Si2–O1", "group": "OH", "length_ang": 1.605, "bond_order": 0.83, "charge": -0.94, "hydrogen_bonds_accepted": 0, "angle_from_the_leaving_atom": 105}, {"atoms": "Si2–O3", "group": "OH", "length_ang": 1.609, "bond_order": 0.81, "charge": -0.93, "hydrogen_bonds_accepted": 0, "angle_from_the_leaving_atom": 106}, {"atoms": "Si2–O4", "group": "OH", "length_ang": 1.621, "bond_order": 0.79, "charge": -0.9, "hydrogen_bonds_accepted": 0, "angle_from_the_leaving_atom": 109}]}, {"point": "saddle 1", "what": "Between the two ends of its descents, Si2–O10 forms.", "unstable_mode_per_cm": "55i", "that_mode_mostly_changes": ["Si2–O10"], "free_energy_at_25_C_kJ_per_mol": {"ωB97M-V": 1.0, "PBE0-D3(BJ)": -2.9, "r²SCAN-D4": -9.5, "LC-ωPBE-D3(BJ)": 2.2, "ωB97M-V in C-PCM": 0.2}, "energy_without_thermal_terms_by_ωB97M-V_kJ_per_mol": -79.2, "centre": "Si2", "centre's_charge": 1.91, "centre's_neighbours": [{"atoms": "Si2–N5", "group": "NH₃, which leaves", "length_ang": 1.843, "bond_order": 0.53, "charge": -0.78, "hydrogen_bonds_accepted": 0}, {"atoms": "Si2–O1", "group": "OH", "length_ang": 1.611, "bond_order": 0.81, "charge": -0.92, "hydrogen_bonds_accepted": 0, "angle_from_the_leaving_atom": 99}, {"atoms": "Si2–O3", "group": "OH", "length_ang": 1.614, "bond_order": 0.81, "charge": -0.94, "hydrogen_bonds_accepted": 0, "angle_from_the_leaving_atom": 100}, {"atoms": "Si2–O4", "group": "OH", "length_ang": 1.631, "bond_order": 0.76, "charge": -0.91, "hydrogen_bonds_accepted": 0, "angle_from_the_leaving_atom": 98}, {"atoms": "Si2–O10", "group": "O(P)", "length_ang": 2.728, "bond_order": 0.09, "charge": -1.04, "hydrogen_bonds_accepted": 1, "angle_from_the_leaving_atom": 171}]}, {"point": "intermediate 1", "what": "an adduct", "molecules": "SiH₈PNO₇ + 2 H₂O", "free_energy_at_25_C_kJ_per_mol": {"ωB97M-V": -34.8, "PBE0-D3(BJ)": -33.9, "r²SCAN-D4": -38.9, "LC-ωPBE-D3(BJ)": -34.0, "ωB97M-V in C-PCM": -33.2}, "energy_without_thermal_terms_by_ωB97M-V_kJ_per_mol": -124.0, "centre": "Si2", "centre's_charge": 1.86, "centre's_neighbours": [{"atoms": "Si2–N5", "group": "NH₃, which leaves", "length_ang": 1.953, "bond_order": 0.42, "charge": -0.77, "hydrogen_bonds_accepted": 0}, {"atoms": "Si2–O1", "group": "OH", "length_ang": 1.66, "bond_order": 0.72, "charge": -0.94, "hydrogen_bonds_accepted": 0, "angle_from_the_leaving_atom": 87}, {"atoms": "Si2–O3", "group": "OH", "length_ang": 1.668, "bond_order": 0.71, "charge": -0.93, "hydrogen_bonds_accepted": 0, "angle_from_the_leaving_atom": 87}, {"atoms": "Si2–O4", "group": "OH", "length_ang": 1.668, "bond_order": 0.7, "charge": -0.93, "hydrogen_bonds_accepted": 0, "angle_from_the_leaving_atom": 87}, {"atoms": "Si2–O10", "group": "O(P)", "length_ang": 1.805, "bond_order": 0.5, "charge": -0.99, "hydrogen_bonds_accepted": 0, "angle_from_the_leaving_atom": 178}]}, {"point": "saddle 2", "what": "Between the two ends of its descents, Si2–N5 breaks.", "unstable_mode_per_cm": "118i", "that_mode_mostly_changes": ["Si2–N5"], "free_energy_at_25_C_kJ_per_mol": {"ωB97M-V": -5.7, "PBE0-D3(BJ)": -6.7, "r²SCAN-D4": -11.8, "LC-ωPBE-D3(BJ)": -2.4, "ωB97M-V in C-PCM": -8.2}, "energy_without_thermal_terms_by_ωB97M-V_kJ_per_mol": -84.1, "centre": "Si2", "centre's_charge": 1.92, "centre's_neighbours": [{"atoms": "Si2–N5", "group": "NH₃, which leaves", "length_ang": 2.568, "bond_order": 0.18, "charge": -0.84, "hydrogen_bonds_accepted": 0}, {"atoms": "Si2–O1", "group": "OH", "length_ang": 1.635, "bond_order": 0.76, "charge": -0.9, "hydrogen_bonds_accepted": 0, "angle_from_the_leaving_atom": 82}, {"atoms": "Si2–O3", "group": "OH", "length_ang": 1.648, "bond_order": 0.72, "charge": -0.87, "hydrogen_bonds_accepted": 1, "angle_from_the_leaving_atom": 81}, {"atoms": "Si2–O4", "group": "OH", "length_ang": 1.647, "bond_order": 0.72, "charge": -0.87, "hydrogen_bonds_accepted": 1, "angle_from_the_leaving_atom": 81}, {"atoms": "Si2–O10", "group": "O(P)", "length_ang": 1.674, "bond_order": 0.62, "charge": -0.98, "hydrogen_bonds_accepted": 0, "angle_from_the_leaving_atom": 179}]}, {"point": "the products' complex", "molecules": "SiH₄PO₇⁻ + NH₄⁺ + 2 H₂O", "free_energy_at_25_C_kJ_per_mol": {"ωB97M-V": -65.7, "PBE0-D3(BJ)": -71.5, "r²SCAN-D4": -76.9, "LC-ωPBE-D3(BJ)": -66.3, "ωB97M-V in C-PCM": -61.2}, "energy_without_thermal_terms_by_ωB97M-V_kJ_per_mol": -148.9, "centre": "Si2", "centre's_charge": 1.95, "centre's_neighbours": [{"atoms": "Si2–N5", "group": "NH₄, which leaves", "length_ang": 4.057, "bond_order": 0, "charge": -0.61, "hydrogen_bonds_accepted": 0}, {"atoms": "Si2–O1", "group": "OH", "length_ang": 1.626, "bond_order": 0.77, "charge": -0.91, "hydrogen_bonds_accepted": 0}, {"atoms": "Si2–O3", "group": "OH", "length_ang": 1.631, "bond_order": 0.76, "charge": -0.93, "hydrogen_bonds_accepted": 0}, {"atoms": "Si2–O4", "group": "OH", "length_ang": 1.627, "bond_order": 0.77, "charge": -0.93, "hydrogen_bonds_accepted": 0}, {"atoms": "Si2–O8", "group": "O(P)", "length_ang": 1.65, "bond_order": 0.68, "charge": -1.0, "hydrogen_bonds_accepted": 0}]}], "barrier": {"at_25_C_kJ_per_mol": {"ωB97M-V": 29.2, "PBE0-D3(BJ)": 27.2, "r²SCAN-D4": 27.1, "LC-ωPBE-D3(BJ)": 31.6, "ωB97M-V in C-PCM": 25.1}, "range_over_the_methods_kJ_per_mol": 6.5, "that_range_as_percent_of_ωB97M-V's_barrier": 22, "by_ωB97M-V_it_runs": "from intermediate 1 to saddle 2", "its_parts_by_ωB97M-V_kJ_per_mol": {"energy_in_a_vacuum": 62.7, "the_continuum": -22.7, "zero_point_energy": -9.6, "thermal_enthalpy": 0.9, "minus_T_times_entropy": -2.1}, "the_same_rise_by_the_structures'_B3LYP-D4_kJ_per_mol": 18.5}, "rates": [{"celsius": 25, "barrier_by_ωB97M-V_kJ_per_mol": 29.2, "log10_of_the_rate_per_second_with_1_mol_per_L_of_etchant": {"ωB97M-V": 7.7, "PBE0-D3(BJ)": 8.0, "r²SCAN-D4": 8.0, "LC-ωPBE-D3(BJ)": 7.3, "ωB97M-V in C-PCM": 8.4}}, {"celsius": 80, "barrier_by_ωB97M-V_kJ_per_mol": 28.9, "log10_of_the_rate_per_second_with_1_mol_per_L_of_etchant": {"ωB97M-V": 8.6, "PBE0-D3(BJ)": 8.9, "r²SCAN-D4": 8.9, "LC-ωPBE-D3(BJ)": 8.2, "ωB97M-V in C-PCM": 9.2}}, {"celsius": 160, "barrier_by_ωB97M-V_kJ_per_mol": 30.4, "log10_of_the_rate_per_second_with_1_mol_per_L_of_etchant": {"ωB97M-V": 9.3, "PBE0-D3(BJ)": 9.7, "r²SCAN-D4": 9.8, "LC-ωPBE-D3(BJ)": 9.2, "ωB97M-V in C-PCM": 9.4}}], "net_reaction": {"about": "That bond's reaction with the neutral reagent, between separate molecules in the continuum with no explicit water, each at 1 mol/L but for water, which is pure. Against eight measured equilibria, ωB97M-V's net reactions are 28 kJ/mol (109%) too favourable for the four in which HF replaces a borate's OH, and 6 (47%) off on average for the rest.", "smiles": "N[Si](O)(O)O + O=P(O)(O)O >> N + O=P(O)(O)O[Si](O)(O)O", "free_energy_at_25_C_kJ_per_mol": {"ωB97M-V": -37.0, "PBE0-D3(BJ)": -35.3, "r²SCAN-D4": -38.9, "LC-ωPBE-D3(BJ)": -35.6, "CCSD(T)": -39.1, "ωB97M-V in C-PCM": -44.4}, "energy_without_thermal_terms_by_ωB97M-V_kJ_per_mol": -47.6}, "starts_in_the_search": 10929, "series": ["Si–NH₂, with NH₂ or OH on the centre, in which what changes is the number of OH groups on the centre", "Si(OH)₃ bound to N, in which what changes is the group that leaves", "M(OH)₃–NH₂, in which what changes is the element M", "Si(OH)₃–NH₂ with each etchant"], "structures_ang": {"the separate cluster": ["N -0.417 1.092 0.897", "Si 0.075 -0.104 -0.197", "O 1.586 -0.743 -0.027", "O -1.065 -1.280 -0.042", "O 0.206 0.508 -1.717", "H -0.840 0.843 1.788", "H 0.068 1.985 0.951", "H 1.810 -1.150 0.822", "H -0.874 -2.156 -0.409", "H -0.549 1.004 -2.066"], "the reactants' complex": ["O 0.287 -1.590 1.879", "Si 0.902 -0.151 2.233", "O 2.097 0.433 1.327", "O 1.419 -0.078 3.768", "N -0.487 1.024 2.030", "O -1.271 -1.002 -2.582", "P -1.622 -0.747 -1.055", "O -1.207 -1.907 -0.193", "O -3.225 -0.761 -1.077", "O -1.115 0.613 -0.624", "O 1.455 1.141 -1.152", "O 1.306 -0.804 -3.089", "H -1.283 0.813 2.646", "H 1.934 0.710 0.379", "H 0.956 -0.571 4.462", "H -0.842 0.964 1.035", "H -0.222 2.001 2.207", "H -0.288 -0.939 -2.809", "H -0.294 -1.730 1.056", "H -3.624 -0.015 -1.557", "H 0.469 1.067 -1.034", "H 1.634 2.065 -1.385", "H 1.497 -0.478 -3.982", "H 1.525 -0.056 -2.483"], "saddle 1": ["O 0.140 -1.171 -1.368", "Si 1.515 -0.596 -0.754", "O 2.040 -1.243 0.628", "O 1.878 0.968 -1.039", "N 2.711 -1.360 -1.929", "O -1.993 -0.310 1.940", "P -0.503 0.219 2.152", "O -0.667 1.242 3.377", "O 0.404 -0.871 2.648", "O -0.039 0.919 0.898", "O -2.366 -0.495 -0.692", "O -1.734 2.106 -0.836", "H -0.778 -0.914 -1.088", "H 2.634 -2.386 -1.946", "H 1.396 1.576 -0.451", "H 3.688 -1.146 -1.689", "H 2.571 -1.041 -2.897", "H -2.223 -0.459 0.979", "H -1.255 1.995 3.194", "H 1.474 -1.154 1.454", "H -2.366 0.477 -0.896", "H -3.117 -0.892 -1.160", "H -2.311 2.742 -0.387", "H -1.098 1.793 -0.142"], "intermediate 1": ["O 0.864 -1.143 -1.155", "Si -0.683 -0.605 -1.421", "O -0.958 0.673 -2.456", "O -1.968 -1.513 -0.869", "N -0.700 -1.743 -3.008", "O -0.720 2.078 1.919", "P -0.346 1.877 0.397", "O 1.228 2.015 0.273", "O -1.008 2.897 -0.454", "O -0.710 0.411 0.071", "O 2.155 -0.265 1.229", "O 0.404 0.114 3.356", "H 1.295 -0.857 -0.324", "H -1.106 1.543 -2.043", "H -2.316 -1.227 -0.012", "H 0.032 -1.480 -3.674", "H -0.546 -2.728 -2.775", "H -0.337 1.377 2.524", "H 1.723 1.220 0.634", "H 1.644 -0.272 2.072", "H -1.590 -1.692 -3.511", "H 3.080 -0.433 1.462", "H 0.773 0.366 4.218", "H -0.210 -0.615 3.545"], "saddle 2": ["O -0.867 -2.213 -0.885", "Si -0.415 -0.884 -0.048", "O -1.505 -0.220 0.995", "O 1.180 -0.683 0.310", "N -0.221 -2.594 1.858", "O -1.390 2.178 -2.640", "P -0.256 1.653 -1.848", "O 0.158 2.535 -0.610", "O 1.049 1.563 -2.711", "O -0.552 0.213 -1.305", "O -1.652 2.528 1.254", "O 2.987 0.351 -1.492", "H -0.909 -3.059 -0.419", "H -1.679 -0.682 1.827", "H 1.561 -1.194 1.037", "H 0.453 -3.334 1.644", "H 0.085 -2.179 2.743", "H 1.851 1.125 -2.260", "H -0.554 2.623 0.109", "H -2.506 2.877 0.955", "H -1.107 -3.066 2.058", "H -1.752 1.548 1.248", "H 3.590 0.969 -1.049", "H 2.449 -0.053 -0.771"], "the products' complex": ["O -3.202 0.120 -1.072", "Si -1.643 -0.300 -0.878", "O -1.331 -1.671 -1.706", "O -0.796 0.983 -1.409", "N 0.062 2.808 1.093", "O -0.794 -0.883 3.154", "P -0.182 -0.808 1.800", "O -1.350 -0.571 0.723", "O 0.880 0.246 1.556", "O 0.401 -2.250 1.440", "O 1.287 -2.281 -1.104", "O 1.836 0.384 -0.953", "H -3.899 -0.497 -0.805", "H -0.422 -2.042 -1.610", "H 0.189 0.907 -1.372", "H -0.960 2.865 1.160", "H 0.479 3.471 1.756", "H 1.670 0.379 0.026", "H 1.720 -1.399 -1.206", "H 0.813 -2.324 0.535", "H 1.894 -2.942 -1.468", "H 0.380 1.820 1.310", "H 0.345 3.058 0.138", "H 2.624 0.928 -1.104"]}, "run_times": ["search by a learned potential (OrbMol-v2) plus a model of solvation (24 atoms): 609 s on 32 vCPUs (AMD EPYC).", "convergence of saddles, with the descents to their ends, by B3LYP-D4 in C-PCM water, in PySCF, 2 runs (24 atoms): 489 to 553 s each on 8 vCPUs (AMD EPYC, Intel Xeon).", "relaxation of the lowest candidates by B3LYP-D4 in C-PCM water, in PySCF, 4 runs (14 to 24 atoms): 173 to 592 s each on 8 vCPUs (AMD EPYC, Intel Xeon).", "vibrations by B3LYP-D4 in C-PCM water, in PySCF, 7 runs (14 to 24 atoms): 88 to 901 s each on 16 vCPUs (AMD EPYC, Intel Xeon).", "search by a learned potential (OrbMol-v2) plus a model of solvation, 3 runs (4 to 10 atoms): 14 to 237 s each on 4 vCPUs (AMD EPYC).", "relaxation of the lowest candidates by B3LYP-D4 in C-PCM water, in PySCF, 4 runs (4 to 14 atoms): 19 to 160 s each on 4 vCPUs (AMD EPYC, Intel Xeon).", "vibrations by B3LYP-D4 in C-PCM water, in PySCF, 3 runs (4 to 10 atoms): 12 to 106 s each on 4 vCPUs (AMD EPYC).", "search by a learned potential (OrbMol-v2) plus a model of solvation, 2 runs (14 atoms): 189 to 445 s each on 16 vCPUs (AMD EPYC).", "def2-TZVPD single points in PySCF, in four functionals in SMD water, and in ωB97M-V also in C-PCM and a vacuum, 10 runs (4 to 24 atoms): 14 to 1,474 s each on 4 vCPUs (AMD EPYC, Intel Xeon)."]}